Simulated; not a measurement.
{"formula": "FrFe(SeO4)2", "space_group": "R-3", "property": "effective masses", "method": {"name": "r²SCAN+U without spin–orbit coupling or phonons, as the bare bands' conductivity masses, averaged over each edge's carriers at 300 K", "program": "The DFT code and BoltzTraP2 26.3.1"}, "notes": ["A carrier's mass is the harmonic mean over directions.", "The distance to the next band is the least at one k-point, among the states within 0.1 eV of the edge.", "The masses are averaged over magnetic domains.", "Spin–orbit coupling on its heavy atoms can change the masses markedly.", "The moments are held in their order, which a real crystal may have lost at 300 K. Another order, even of nearly the same energy, can halve or double a heavy mass.", "Values are capped at 50 mₑ. A heavier mass is only rough, and the interpolation's noise can make it far too light.", "These masses can depend strongly on the U, and with the same U two codes differed by a quarter in one of our tests. Real carriers in such a crystal may hop as small polarons, which are left out.", "The remaining notes are on the crystal's structure and ground state.", "Rough estimates, from structures that learned potentials relaxed, put some other structures of this formula higher, and DFT didn't calculate them.", "Nearly all the compounds of Fr from which the hull is built are copies of like elements' compounds, so a missing competing phase is likelier than usual.", "In our tests on oxides, the gap in r²SCAN with a U missed measured ones by 0.5 eV on average, and was about as often too wide as too narrow.", "r²SCAN+U can choose the wrong magnetic order, or give one to a crystal that really has none."], "caution": "Some of these results are doubtful; see the notes after them.", "values": {"electron_mass_mₑ": 14, "electron_masses_by_direction_mₑ": {"in the ab plane": 9.3, "along c": "over 50"}, "electron_density_of_states_mass_mₑ": 14, "effective_density_of_conduction_states_at_300_K_per_cm3": 1.4e+21, "distance_to_the_next_conduction_band_of_its_spin_eV": 0.0, "hole_mass_mₑ": 13, "hole_masses_by_direction_mₑ": {"in the ab plane": 16, "along c": 9.1}, "hole_density_of_states_mass_mₑ": 13, "effective_density_of_valence_states_at_300_K_per_cm3": 1.2e+21, "distance_to_the_next_valence_band_of_its_spin_eV": 0.0}, "structure": {"cell": {"a": 5.056, "c": 27.849}, "sites": [["Fr", "3a", 0, 0, 0], ["Fe", "3b", 0, 0, 0.5], ["Se", "6c", 0, 0, 0.2281], ["O", "6c", 0, 0, 0.2863], ["O", "18f", 0.0076, 0.3751, 0.8757]], "relaxed_in": "r²SCAN+U (U = 2.5 eV on Fe)", "starting_structure": "a guess, made by putting other elements into another crystal's structure, with its cell estimated from like compounds, by learned potentials and a fit to DFT's volumes"}, "ground_state": {"method": "r²SCAN+U", "program": "dft", "energy_above_hull_meV_per_atom": 0, "magnetic_order": "antiferromagnetic", "kind_of_order_is_decided_in_this_method": false}, "notes_on_the_results": {"notes": ["Electrons: 9.26 mₑ in the ab plane and 3800 along c, with a harmonic mean of 13.9. Their density-of-states mass, with all bands and valleys, is 14.4 mₑ. At the edge's own wavevector, the next band of its spin lies 0.10 eV higher. Among the states within 0.1 eV of the edge, that vertical distance falls to zero.", "The magnetic cell is twice as large as the crystal's primitive cell. That folds the bands, so the next band can be the same one, brought from another wavevector.", "The remaining notes are on the crystal's structure and ground state.", "The magnetic order is undecided, since the lowest states are too close to rank with confidence.", "The gap depends on the order: in r²SCAN+U and on the same k-points, another state, with a net moment of 5.0 μB per formula unit, has a gap that is 0.10 eV narrower."], "on_the_method": {"known_error": "We have no test on magnets or on bands as narrow as its electrons' and holes', whose masses depend strongly on the functional and the U, and whose real carriers often hop as small polarons."}}, "run_times": {"this_property": ["r²SCAN+U single point with band energies, 4 runs (24 atoms, 128 k-points, spin-polarised): from 79 s (bands at 68 k-points) to 3.1 min (bands at 320 k-points) on 16 vCPUs (AMD EPYC), summing to 9.4 min.", "BoltzTraP2, band interpolation and Boltzmann transport (24 atoms, 24 bands, 334 irreducible k-points): 6 s on 4 vCPUs (AMD EPYC).", "Together these used 2.5 vCPU-hours."]}}